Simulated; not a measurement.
{"formula": "Mg2MnTeO6", "space_group": "R3", "property": "band gap", "method": {"name": "HSE06, without phonons or spin–orbit coupling, but for the values that name the coupling", "program": "dft", "known_error": "In our tests on eight chalcogenides of divalent manganese, HSE06 missed the measured gap by 0.3 eV on average, and was about 1 eV too narrow in the one oxide."}, "notes": ["Whether the gap is direct is judged in the zone of the magnetic cell, which is twice as large as the crystal's primitive cell and folds its bands.", "Excitations within a partly filled d shell can absorb light far below this gap.", "That is with the moments along c, and is only an estimate, since a magnet's band edges may be other states in the two methods.", "The remaining notes are on the crystal's structure and ground state.", "r²SCAN+U can choose the wrong magnetic order, or give one to a crystal that really has none."], "values": {"band_gap_eV": 3.01, "gap_type": "direct", "least_direct_gap_eV": 3.01, "band_gap_with_spin_orbit_eV": 3.01, "sizes_of_the_largest_moments_within_atomic_spheres_μB": {"Mn": 4.17}}, "structure": {"cell": {"a": 5.207, "c": 14.076}, "sites": [["Mg", "3a", 0, 0, 0], ["Mg", "3a", 0, 0, 0.4908], ["Mn", "3a", 0, 0, 0.212], ["Te", "3a", 0, 0, 0.6951], ["O", "9b", 0.0017, 0.3606, 0.4303], ["O", "9b", 0.01, 0.7178, 0.6059]], "relaxed_in": "r²SCAN+U (U = 1.7 eV on Mn)", "starting_structure": "a calculated one from the Alexandria database"}, "ground_state": {"method": "r²SCAN+U", "program": "dft", "energy_above_hull_meV_per_atom": 20, "band_gap_eV": 2.09, "band_gap_with_spin_orbit_eV": 2.09, "magnetic_order": "antiferromagnetic"}, "notes_on_the_results": {"notes": ["Spin–orbit coupling doesn't change the gap in r²SCAN+U on this structure, and so is taken not to change HSE06's."]}, "run_times": {"this_property": ["HSE06 single point (20 atoms, 32 k-points, spin-polarised): 38 s on 16 vCPUs (AMD EPYC)."]}}